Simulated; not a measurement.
{"formula": "CaMg14CoO16", "space_group": "P4/mmm", "property": "phonon spectrum", "method": {"name": "harmonic phonons by finite displacements in r²SCAN+U", "program": "The DFT code for the forces and phonopy 4.13 for the interpolation, with our own scripts for the force constants and sums", "known_error": "In our tests of r²SCAN on magnetic insulators, mostly with a U, the highest optical frequency at Γ, without any longitudinal shift, was typically 1% from the measured one and at worst 35% (17 crystals), and the entropy, which lacks the spins' part, up to 22% too low (4)."}, "notes": ["The force constants are from frozen waves at 6 distinct wavevectors, on a superlattice that is at least 8 Å across.", "Its magnetic state has less symmetry than its space group, as has any distortion that comes with it, which can split modes, and where it makes two kinds of one named point, the softer is listed.", "The LO–TO splitting is from Born charges and ε∞ found by perturbation theory with PBEsol+U, on the crystal as relaxed in PBEsol+U, with a U of 3.32 eV on Co, so the longitudinal modes and the highest frequency are less sure than the rest.", "The optical frequencies at Γ are without the shift of the longitudinal modes.", "On a superlattice under 10 Å across the displacements may be off by 5% or more, since it has few of the long waves on which they rest.", "The sums over the modes are given whether or not the crystal survives to each temperature, and leave out anharmonicity, thermal expansion and the spins' part.", "But for a few atoms, the crystal's cell is nearly 16 copies of a smaller one.", "The smaller cell's bands and phonon branches are folded into this one's zone, so a gap may be direct, or a state or mode lie at Γ, only by that folding.", "An instability between the calculated wavevectors could be missed, as could a weak one to a uniform strain.", "The Debye temperature is that of a Debye spectrum with the same mean frequency, and can lie far from the usual one, which rests on the sound waves.", "The dispersion's lines are in the reciprocal axes of the conventional cell, and run from Γ up to the wave that doubles the primitive cell. A point with * is interpolated, which is least sure for the lowest branches, and can make a real mode imaginary. At ζ = 0 the longitudinal modes have their shift for that direction. On a superlattice under 10 Å across, a low mode with * can be off by half or more, as one was in our test of HfVGe. The moments make some equivalent directions unlike. Each line is only one of those, and its indices don't say which. Only the lowest and the highest modes are listed, and … stands for the rest.", "The remaining notes are on the crystal's structure and ground state.", "In our tests on oxides, the gap in r²SCAN with a U missed measured ones by 0.5 eV on average, and was about as often too wide as too narrow.", "r²SCAN+U can choose the wrong magnetic order, or give one to a crystal that really has none."], "caution": "Some of these results are doubtful; see the notes after them.", "values": {"has_imaginary_modes": false, "highest_frequency_cm-1": 730, "optical_frequencies_at_gamma_cm-1": [168, 187, 188, 209, 212, 212, 215, 215, 219, 220, 225, 242, 254, 264, 264, 281, 284, 284, 295, 296, 296, 307, 309, 309, 309, 311, 311, 315, 319, 320, 325, 329, 330, 336, 346, 353, 354, 354, 355, 360, 360, 364, 366, 370, 370, 370, 370, 372, 381, 383, 384, 387, 389, 389, 392, 398, 406, 408, 410, 410, 410, 412, 416, 417, 418, 419, 423, 442, 443, 448, 457, 461, 463, 469, 469, 470, 482, 488, 495, 513, 514, 523, 569, 569, 575, 582, 582, 602, 602, 605, 641, 650, 660], "highest_longitudinal_frequency_at_gamma_cm-1": 716, "frequencies_at_zone_boundary_cm-1": {"X": [111, 112, 116, 117, 157, 174, 198, 209, 211, 216, 216, 219, 235, 242, 245, 256, 260, 265, 265, 276, 279, 284, 291, 294, 297, 301, 307, 311, 312, 315, 319, 322, 330, 330, 338, 342, 343, 344, 346, 348, 352, 352, 353, 367, 369, 374, 376, 376, 381, 381, 382, 383, 384, 384, 385, 387, 393, 397, 398, 400, 400, 402, 404, 404, 420, 421, 422, 423, 433, 436, 442, 444, 454, 454, 457, 458, 465, 483, 501, 507, 512, 517, 517, 523, 524, 525, 548, 581, 581, 592, 612, 624, 649, 660, 678, 700], "M": [135, 135, 136, 147, 149, 162, 170, 170, 215, 219, 236, 244, 249, 249, 249, 260, 262, 267, 279, 280, 280, 281, 283, 285, 292, 292, 292, 300, 300, 300, 302, 306, 315, 315, 334, 349, 351, 354, 355, 355, 356, 358, 365, 367, 368, 372, 373, 373, 374, 381, 381, 382, 385, 390, 393, 396, 396, 398, 398, 399, 402, 403, 408, 410, 415, 416, 418, 420, 421, 422, 436, 437, 439, 444, 461, 471, 488, 497, 498, 504, 504, 508, 518, 518, 550, 551, 553, 553, 555, 578, 593, 660, 660, 669, 669, 717], "Z": [176, 182, 203, 210, 210, 219, 220, 236, 236, 242, 245, 251, 254, 255, 255, 260, 262, 262, 263, 268, 278, 279, 287, 287, 295, 299, 299, 308, 310, 313, 315, 316, 316, 320, 327, 328, 329, 329, 332, 332, 337, 339, 340, 341, 346, 348, 354, 354, 364, 364, 381, 381, 382, 394, 394, 395, 398, 400, 400, 404, 407, 410, 410, 414, 414, 432, 436, 436, 440, 448, 462, 466, 467, 476, 477, 512, 521, 521, 530, 532, 551, 553, 553, 555, 564, 565, 575, 575, 575, 575, 576, 585, 590, 612, 617, 712], "A": [182, 190, 201, 219, 219, 224, 225, 231, 233, 233, 235, 238, 238, 240, 249, 249, 252, 264, 265, 265, 271, 271, 279, 280, 294, 299, 299, 303, 310, 315, 319, 319, 320, 333, 336, 336, 337, 350, 353, 355, 356, 356, 357, 357, 357, 364, 365, 366, 372, 375, 375, 382, 388, 390, 392, 392, 394, 398, 399, 400, 402, 409, 411, 411, 413, 418, 422, 431, 432, 447, 456, 465, 466, 475, 475, 479, 483, 484, 512, 512, 526, 536, 545, 545, 552, 566, 567, 580, 587, 603, 603, 607, 611, 629, 629, 723], "R": [184, 194, 198, 209, 212, 216, 223, 241, 245, 247, 248, 249, 251, 252, 254, 255, 262, 262, 265, 273, 273, 274, 275, 276, 280, 286, 297, 298, 302, 304, 312, 321, 324, 331, 332, 336, 337, 338, 338, 339, 342, 348, 350, 351, 351, 357, 362, 364, 368, 369, 371, 374, 376, 383, 384, 391, 391, 393, 399, 400, 403, 404, 422, 422, 436, 436, 439, 449, 453, 454, 464, 466, 474, 477, 480, 481, 482, 483, 499, 515, 525, 546, 555, 560, 569, 572, 579, 579, 579, 582, 591, 596, 603, 617, 626, 718]}, "dispersion_cm-1": {"(ζ, 0, 0)": {"ζ = 0": [0, 0, 0, 168, 187, 188, 209, 212, 212, 215, 216, 219, 221, 225, 242, 254, 264, 265, "…", 605, 641, 650, 660, 695], "ζ = 1/4*": [59, 60, 87, 156, 161, 191, 197, 211, 213, 217, 223, 223, 232, 237, 241, "…", 617, 646, 660, 665, 698], "ζ = 1/2": [111, 112, 116, 117, 157, 174, 198, 209, 211, 216, 216, 219, 235, 242, 245, "…", 624, 649, 660, 678, 700]}, "(ζ, ζ, 0)": {"ζ = 0": [0, 0, 0, 168, 187, 188, 209, 212, 212, 215, 217, 219, 220, 225, 242, 254, 264, 265, "…", 605, 641, 650, 660, 694], "ζ = 1/4*": [71, 84, 128, 160, 162, 167, 182, 194, 212, 223, 224, 231, 235, 239, 255, "…", 633, 658, 660, 669, 704], "ζ = 1/2": [135, 135, 136, 147, 149, 162, 170, 170, 215, 219, 236, 244, 249, 249, 249, 260, "…", 660, 661, 669, 669, 717]}, "(0, 0, ζ)": {"ζ = 0": [0, 0, 0, 168, 187, 188, 209, 212, 212, 215, 215, 219, 220, 225, 242, 254, 264, 264, 281, "…", 602, 605, 641, 650, 716], "ζ = 1/4*": [112, 113, 155, 193, 201, 202, 212, 212, 216, 229, 231, 248, 249, 249, 256, "…", 598, 598, 600, 632, 640, 719], "ζ = 1/2": [176, 182, 203, 210, 210, 219, 220, 235, 236, 242, 245, 251, 254, 255, 255, 260, "…", 585, 590, 612, 617, 712]}}, "density_of_states": {"bin_width_cm-1": 40, "percent_of_modes": [0, 0, 1, 1, 3, 6, 10, 11, 12, 16, 11, 7, 5, 5, 5, 3, 2, 1, 0]}, "mean_frequency_cm-1": 381, "mean_frequency_by_element_cm-1": {"Ca": 327, "Mg": 336, "Co": 221, "O": 433}, "debye_temperature_of_the_mean_frequency_K": 730, "widest_gap_cm-1": 16, "branch_groups": [{"branches": 95, "range_cm-1": [0, 678], "kinetic_energy_percent": {"O": 50, "Mg": 44}}, {"branches": 1, "range_cm-1": [694, 730], "kinetic_energy_percent": {"O": 78, "Mg": 17}}], "zero_point_energy_meV_per_atom": 70.8, "vibrational_free_energy_meV_per_atom": {"50 K": 71, "100 K": 70, "200 K": 65, "298 K": 54, "600 K": -17, "1000 K": -167}, "vibrational_entropy_J_per_K_mol_atoms": {"50 K": 0.2, "100 K": 1.7, "200 K": 8.1, "298 K": 14.7, "600 K": 29.6, "1000 K": 41.8}, "isochoric_heat_capacity_J_per_K_mol_atoms": {"50 K": 0.6, "100 K": 4.8, "200 K": 14.1, "298 K": 18.8, "600 K": 23.1, "1000 K": 24.3}, "isochoric_specific_heat_at_298_K_J_per_g_K": 0.865, "mean_on_site_force_constant_N_per_m": {"Ca": 296, "Mg": 178, "Co": 194, "O": 189}, "rms_displacement_along_one_axis_at_298_K_Å": {"Ca": 0.056, "Mg": 0.066, "Co": 0.061, "O": 0.065}, "rms_displacement_along_one_axis_at_0_K_Å": {"Ca": 0.039, "Mg": 0.048, "Co": 0.038, "O": 0.052}, "rms_displacement_by_axis_at_298_K_Å": {"Ca": {"c": 0.051, "perpendicular to c": 0.058}, "Mg": {"c": 0.067, "perpendicular to c": 0.065}, "Co": {"c": 0.062, "perpendicular to c": 0.061}, "O": {"c": 0.066, "perpendicular to c": 0.065}}}, "structure": {"cell": {"a": 8.498, "c": 4.273}, "sites": [["Ca", "1a", 0, 0, 0], ["Mg", "2f", 0, 0.5, 0], ["Mg", "4j", 0.2535, 0.2535, 0], ["Mg", "4m", 0.256, 0, 0.5], ["Mg", "4o", 0.2509, 0.5, 0.5], ["Co", "1c", 0.5, 0.5, 0], ["O", "1b", 0, 0, 0.5], ["O", "1d", 0.5, 0.5, 0.5], ["O", "2e", 0, 0.5, 0.5], ["O", "4k", 0.2505, 0.2505, 0.5], ["O", "4l", 0.2636, 0, 0], ["O", "4n", 0.2496, 0.5, 0]], "relaxed_in": "r²SCAN+U (U = 2.3 eV on Co)", "starting_structure": "a calculated one from the Materials Project"}, "ground_state": {"method": "r²SCAN+U", "program": "dft", "energy_above_hull_meV_per_atom": 37, "magnetic_order": "antiferromagnetic"}, "notes_on_the_results": {"notes": ["The zone's boundary is listed only where a wave doubles the cell. The softest mode there has 44% of its kinetic energy on Mg, 30% on O and 26% on Co, and moves the atoms mostly along c. Co moves furthest.", "The forces are those of its calculated antiferromagnetic order at 0 K.", "Its d or f orbitals are ordered, and how its modes split depends on which of their states the search found."]}, "run_times": {"this_property": ["r²SCAN+U single point, 246 runs (spin-polarised): from 21 s (64 atoms, 16 k-points) to 4.4 min (128 atoms, 8 k-points) on 16 vCPUs, summing to 5.9 h.", "PBEsol+U single point, 2 runs (64 atoms, 16 k-points, spin-polarised): 30 to 31 s each on 16 vCPUs (Intel Xeon).", "PBEsol+U search for the lowest filling of the orbitals (64 atoms, 4 k-points, spin-polarised, light settings): 2.1 min on 16 vCPUs (Intel Xeon).", "PBEsol+U relaxation, 2 runs (64 atoms, spin-polarised): 23 s (16 k-points, 5 steps) and 84 s (54 k-points, 2 steps) on 16 vCPUs.", "PBEsol+U single point with band energies, 2 runs (64 atoms, 54 k-points, spin-polarised): 38 s (bands at 16 k-points) and 2.5 min (bands at 48 k-points) on 16 vCPUs (Intel Xeon).", "PBEsol+U DFPT permittivity and Born charges with their ground state (64 atoms, 32 k-points, further k-points of its own for the field's response, spin-polarised): 4.6 min on 16 vCPUs (AMD EPYC).", "phonopy, phonon spectrum and thermal properties from given force constants (32 atoms): 15 s on 4 vCPUs (AMD EPYC).", "phonopy, phonon density of states from given force constants (32 atoms): 6 s on 4 vCPUs (AMD EPYC).", "phonopy, phonon dispersion from given force constants (32 atoms): 3 s on 4 vCPUs (AMD EPYC).", "Together these used 98 vCPU-hours."]}}